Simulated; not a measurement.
{"formula": "KTlO2", "space_group": "R-3m", "property": "point defect", "of": {"defect": "interstitial O"}, "method": {"name": "HSE06 supercell at one k-point, with the atoms held where r²SCAN left them after a search in PBEsol, and corrected for its size, with a higher spin's energy counted from its closed shell's by a second code", "program": "VASP 6.6.1, with our DFT code for the band gap and the permittivities, our DFT code for the energy of a higher spin against its closed shell, and pydefect 0.10.1 for the correction", "known_error": "This sort of defect wasn't checked systematically, but donors' levels deeper than 0.1 eV were 0.3 eV from measured ones on average, and anion vacancies' 0.5 eV. None of those checks against measurement had a state whose energy was counted from its closed shell's by a second code, as one is here."}, "notes": ["Charges from +2 to −2 were calculated, in a supercell of 64 atoms whose images lie 10.0 Å apart. There, at one mean-value k-point, away from Γ, VASP relaxed 16 defect structures with PBEsol, and then, with r²SCAN, the best at each charge that the defect held. A relaxation stops, often at its first step in the second functional, once it is predicted to gain under 4 meV more in the first or 8 meV in the second, and that gain is counted. One that runs out of steps may have up to 50 meV left. The size correction (after Kumagai and Oba) uses a static permittivity of 7.9 to 15.1 by axis.", "The remaining notes are on the crystal's structure and ground state.", "The gap in r²SCAN is typically 20 to 30% too narrow, by our tests."], "caution": "Some of these results are doubtful; see the notes after them.", "structure": {"cell": {"a": 3.449, "c": 18.302}, "sites": [["K", "3a", 0, 0, 0], ["Tl", "3b", 0, 0, 0.5], ["O", "6c", 0, 0, 0.232]], "relaxed_in": "r²SCAN", "starting_structure": "a calculated one from the Materials Project"}, "values": {"host_band_gap_eV": 2.08, "stable_charges": [2, 1, 0], "transition_levels": [{"charges": "+2/+1", "above_valence_band_eV": 0.12, "below_conduction_band_eV": 1.96}, {"charges": "+1/0", "above_valence_band_eV": 0.81, "below_conduction_band_eV": 1.27}]}, "ground_state": {"method": "r²SCAN", "program": "our DFT code", "energy_above_hull_meV_per_atom": 0, "magnetic_order": "none"}, "notes_on_the_results": {"notes": ["VASP then ran HSE06 on three of the defect's structures and on the perfect cell, with the atoms held. Those are the states that were stable in r²SCAN or might become so, and the hybrid hasn't tested any other charge. The valence-band top is the perfect cell's highest level, moved by r²SCAN's step from its k-point to the true top, and the gap of 2.1 eV is HSE06's by our DFT code. These values leave out spin–orbit coupling, which narrows the ground state's gap by 0.05 eV.", "As the Fermi level rises through the gap, the defect's charge goes from +2 to +1, then 0. (+2/+1) lies 0.12 eV above the valence-band top and 1.96 eV below the conduction-band bottom. (+1/0) lies 0.81 eV above the valence-band top and 1.27 eV below the conduction-band bottom. No negative state was found to be stable in the gap.", "At a charge of 0, it has 1 O at 1.46 Å. At a charge of +1, with one unpaired electron and 75% of the atoms' spin on two O, it has 1 O at 1.40 Å. At a charge of +2, with two unpaired electrons and 74% of the atoms' spin on three O, it has 1 O at 1.33 Å.", "Where a closed shell's last filled and first empty orbitals lay close in energy and were at least partly localised, our DFT code relaxed it in r²SCAN both without spin and as a triplet. For the charge of +2, where they lay 0.14 eV apart, the triplet was then relaxed in VASP too, and there it lies 0.16 eV lower than the closed shell, and so takes its place. Our DFT code then ran HSE06 on both spins, each held at its own structure in r²SCAN. The higher spin's energy is VASP's for the closed shell plus our DFT code's difference, and its atoms' spins are our DFT code's, by Hirshfeld's partition. In HSE06 the triplet at +2 is 0.54 eV lower than the closed shell, and takes its place. No state with opposed spins and no net moment was sought.", "At a charge of +1, HSE06 leaves a force of 2.9 eV/Å, net of any in the perfect cell, on an atom, so that state might gain up to some tenths of an eV by relaxing.", "That near the valence-band top, and at so high a charge, (+2/+1) may not lie in the gap at all, given the error of the correction for the cell's size.", "Each charge's spin was chosen at a k-point that splits degenerate levels, and in PBEsol unless another came close there or a triplet was run as above, so a higher one may be the true one. Only its likeliest places were calculated, so a lower one may have been missed. Only the nearest neighbours are listed, so longer bonds may be left out.", "In the study in r²SCAN, the last hole at a charge of +2 is bound hardly more deeply, if at all, than one that traps itself in the perfect crystal, which gains perhaps 0.26 eV with its self-interaction avoided. So it may belong or pass to the host, and that charge may not be stable."]}, "run_times": {"this_property": ["Our DFT code, r²SCAN single point (4 atoms, 196 k-points): 5 s on 4 vCPUs (AMD EPYC).", "Our DFT code, HSE06 single point (4 atoms, 256 k-points): 10 s on 16 vCPUs (AMD EPYC).", "Our DFT code, r²SCAN single point with band energies (4 atoms, 432 k-points, bands at 4 k-points): 5 s on 4 vCPUs (AMD EPYC).", "Our DFT code, r²SCAN DFPT Γ-point phonons, permittivity and Born charges with their ground state (4 atoms, 432 k-points, further k-points of its own for the field's response): 13 s on 16 vCPUs (AMD EPYC).", "pydefect, finite-size charge corrections, 19 runs: 2 to 3 s each on 4 vCPUs, summing to 40 s.", "Our DFT code, r²SCAN relaxation of a supercell's atoms, to compare its spins, 2 runs (65 atoms, 1 k-point): 98 s (3 steps) and 4.7 min (spin-polarised, 5 steps) on 4 vCPUs (Intel Xeon).", "Our DFT code, HSE06 single point of a supercell, to compare its spins, 2 runs (65 atoms, 1 k-point): 3.0 min and 8.9 min (spin-polarised) on 4 vCPUs (Intel Xeon).", "Its runs, timed or not, include those on the perfect crystal, and the semilocal search for the defect's structures."]}}